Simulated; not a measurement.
{"formula": "W3Te2Se4", "space_group": "P-6m2", "property": "point defect", "of": {"defect": "Te on Se's site", "site": ["Se", "2g", 0, 0, 0.4079]}, "method": {"name": "HSE06 supercell at one k-point, with the atoms held where r²SCAN+rVV10 left them after a search in PBEsol, and corrected for its size", "program": "VASP 6.6.1, with our DFT code for the band gap and the permittivities, and pydefect 0.10.1 for the correction"}, "notes": ["Charges from +2 to −2 were calculated, in a supercell of 81 atoms whose images lie 10.1 Å apart. There, at one mean-value k-point, away from Γ, VASP relaxed 16 defect structures with PBEsol, and then, with r²SCAN+rVV10, the best at each charge that the defect held. A relaxation stops, often at its first step in the second functional, once it is predicted to gain under 4 meV more in the first or 8 meV in the second, and that gain is counted. One that runs out of steps may have up to 50 meV left. The size correction (after Kumagai and Oba) uses a static permittivity of 6.0 to 16.1 by axis. Of two sites it is on the one that is lowest at a charge of 0, by 0.00 eV in PBEsol. Its other charges were started only there, and on another site its levels may differ.", "An electron that might trap itself beside it wasn't sought.", "The remaining notes are on the crystal's structure and ground state.", "Without spin–orbit coupling, a narrow gap in r²SCAN+rVV10 of a compound of Sb, Te, Hg or Tl can be too wide as well as too narrow.", "With spin–orbit coupling a gap in r²SCAN+rVV10 is usually too narrow, so it needn't be nearer the real one than the gap without."], "caution": "Some of these results are doubtful; see the notes after them.", "values": {"stable_charges": null, "transition_levels": null}, "structure": {"cell": {"a": 3.373, "c": 20.91}, "sites": [["W", "1a", 0, 0, 0], ["W", "2h", "1/3", "2/3", 0.3295], ["Te", "2h", "1/3", "2/3", 0.0893], ["Se", "2g", 0, 0, 0.251], ["Se", "2g", 0, 0, 0.4079]], "relaxed_in": "r²SCAN+rVV10", "starting_structure": "a calculated one from the Alexandria database"}, "ground_state": {"method": "r²SCAN+rVV10", "program": "our DFT code", "energy_above_hull_meV_per_atom": 50, "magnetic_order": "none"}, "notes_on_the_results": {"notes": ["VASP then ran HSE06 on two of the defect's structures and on the perfect cell, with the atoms held. Those are the states that were stable in r²SCAN or might become so, and the hybrid hasn't tested any other charge. The valence-band top is the perfect cell's highest level, moved by r²SCAN's step from its k-point to the true top, and the gap of 1.1 eV is HSE06's by our DFT code. These values leave out spin–orbit coupling, which narrows the ground state's gap by 0.24 eV.", "Its levels in HSE06 aren't settled, since not every run finished soundly.", "Counting from the valence-band top, the study from r²SCAN+rVV10's energies, in the same gap, has no level in the gap.", "These further numbers aren't settled. HSE06 has only a state at a charge of 0, and so no level."], "on_the_method": {"known_error": "This sort of defect wasn't checked systematically, but donors' levels deeper than 0.1 eV were 0.3 eV from measured ones on average, and anion vacancies' 0.5 eV."}}, "run_times": {"this_property": ["Our DFT code, r²SCAN single point, 2 runs (9 atoms): 12 s (98 k-points) and 16 s (242 k-points) on 4 vCPUs (AMD EPYC).", "Our DFT code, r²SCAN single point with band energies, 2 runs (9 atoms, 98 k-points): 12 s (bands at 6 k-points) and 16 s (bands at 39 k-points) on 4 vCPUs (AMD EPYC).", "Our DFT code, HSE06 single point with band energies (9 atoms, 128 k-points, bands at 3 k-points): 1.8 min on 16 vCPUs (AMD EPYC).", "Our DFT code, r²SCAN single point with band energies (9 atoms, 162 k-points, bands at 4 k-points): 12 s on 4 vCPUs (AMD EPYC).", "Our DFT code, r²SCAN DFPT Γ-point phonons, permittivity and Born charges with their ground state (9 atoms, 242 k-points, further k-points of its own for the field's response): 75 s on 16 vCPUs (AMD EPYC).", "pydefect, finite-size charge corrections, 13 runs: 3 s each on 4 vCPUs (AMD EPYC), summing to 39 s.", "Its runs, timed or not, include those on the perfect crystal, and the semilocal search for the defect's structures."]}}